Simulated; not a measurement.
{"formula": "BaAu2SiSe3S", "space_group": "P1", "property": "Bader charges", "method": {"name": "r²SCAN+rVV10, with Bader's analysis of the density", "program": "our DFT code", "known_error": "In our tests on over 100 crystals, our DFT code's and VASP's mean charges of an element differed by 0.01 e in the median, and by about 0.3 e at most, in perchlorates, where our DFT code's match a calculation with all the electrons."}, "notes": ["Sites are numbered by element in the order of the structure's list, and are given only where an element's atoms differ by 0.05 e or more.", "A Bader charge is not an oxidation state: in a salt it's usually smaller, and in an alloy it also counts how the atoms share the space.", "Our own script averages the atoms' charges, and gives any maximum of the density on a bond between two like atoms of a non-metal or metalloid to those atoms.", "The values leave out spin–orbit coupling."], "caution": "The crystal's structure or ground state is in some doubt; see the notes after the results.", "structure": {"cell": {"a": 6.518, "b": 6.527, "c": 6.517, "alpha": 74.21, "beta": 60.23, "gamma": 60.78}, "sites": [["Ba", "1a", 0, 0, 0], ["Au", "1a", 0.1731, 0.3166, 0.3244], ["Au", "1a", 0.8344, 0.6671, 0.6837], ["Si", "1a", 0.4877, 0.5002, 0.5113], ["Se", "1a", 0.4648, 0.5118, 0.1677], ["Se", "1a", 0.5375, 0.8301, 0.4942], ["Se", "1a", 0.8411, 0.1634, 0.5232], ["S", "1a", 0.1521, 0.4924, 0.8264]], "relaxed_in": "r²SCAN+rVV10", "starting_structure": "a calculated one from the Open Quantum Materials Database"}, "values": {"mean_charges_e": {"Ba": 1.54, "Au": -0.01, "Si": 2.29, "Se": -0.91, "S": -1.1}, "charges_of_unlike_sites_e": {"Au1": -0.04, "Au2": 0.02}, "mean_basin_volumes_Å3": {"Ba": 28.4, "Au": 26.7, "Si": 7.8, "Se": 30.7, "S": 27.9}}, "ground_state": {"method": "r²SCAN+rVV10", "program": "our DFT code", "energy_above_hull_meV_per_atom": 46, "magnetic_order": "none"}, "notes_on_the_results": {"notes": ["The remaining notes are on the crystal's structure and ground state.", "At its size, the gap in r²SCAN+rVV10 is typically 20 to 40% too narrow, by our tests, and can be under half the real one."]}, "run_times": {"this_property": ["Our DFT code, r²SCAN+rVV10 single point with Bader charges (8 atoms, 6×6×6 k-mesh): 23 s on 16 vCPUs (AMD EPYC)."]}}